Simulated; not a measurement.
{"material": "amorphous Si₆₅H₁₉N₁₆ at 2.004 g/cm³", "nominal_atomic_percent": {"H": 19.0, "N": 16.0, "Si": 65.0}, "how_its_cells_were_made": "Learned potentials (NEPs) cooled 6 melts of about 114 atoms (starting temperature 3000 to 3400 K) at 6.5 to 28 K/ps, at the stated density. Of several coolings of each, the amorphous one of lowest energy was annealed by the learned potential PET-MAD. The amorphous ones were 6 from NEP89. VASP, in r²SCAN+rVV10 without spin, then relaxed each glass's atoms at 0 K. Springs hindered gas molecules from forming while it was hot. The density is an input. So fast a quench leaves far more dangling bonds than a real film has, and the composition may really crystallise or unmix.", "cell": "Number 3 of 6. One cell's values scatter about the glass's.", "atoms_in_the_cell": {"H": 21, "N": 19, "Si": 74}, "structure": {"method": "A learned potential's quench, last relaxed in r²SCAN+rVV10 by our DFT code.", "cubic_cell_side_angstrom": 12.515, "positions_angstrom": {"H": [[12.27, 10.68, 3.31], [12.41, 0.84, 11.84], [0.02, 8.2, 2.61], [11.75, 11.6, 5.6], [1.04, 1.89, 3.42], [8.91, 5.7, 3.49], [0.94, 4.47, 3.83], [1.44, 10.57, 12.18], [9.71, 7.59, 2.27], [4.17, 7.6, 3.7], [10.1, 1.11, 5.78], [2.14, 3.25, 2.22], [10.94, 6.71, 0.4], [1.27, 9.9, 6.24], [11.53, 5.57, 4.63], [1.46, 7.77, 5.21], [2.97, 11.43, 4.36], [0.84, 12.32, 7.15], [1.38, 5.36, 1.05], [2.15, 9.32, 2.53], [5.71, 5.15, 2.12]], "N": [[8.49, 2.07, 3.9], [1.68, 9.22, 8.76], [11.86, 2.27, 1.38], [1.95, 0.02, 10.18], [7.8, 0.57, 6.16], [8.93, 3.12, 1.2], [5.62, 11.7, 10.15], [11.47, 9.95, 7.52], [3.25, 0.93, 7.78], [6.9, 3.26, 6.01], [11.15, 2.93, 4.19], [1.0, 11.76, 7.99], [11.18, 0.57, 3.44], [10.74, 11.24, 1.18], [4.25, 9.12, 9.97], [4.07, 9.03, 7.04], [0.51, 3.35, 11.35], [2.08, 1.57, 0.27], [9.23, 4.75, 3.63]], "Si": [[8.34, 3.49, 2.82], [8.26, 5.29, 10.81], [8.16, 3.21, 12.07], [2.05, 6.55, 5.85], [7.67, 3.42, 7.59], [10.54, 4.48, 4.74], [1.28, 8.12, 10.15], [3.4, 9.7, 8.54], [6.69, 5.15, 8.94], [8.34, 8.45, 8.15], [4.83, 0.71, 7.09], [4.92, 1.34, 4.85], [8.47, 11.48, 5.74], [11.68, 3.36, 10.17], [3.91, 11.42, 0.7], [0.33, 0.21, 9.5], [2.31, 2.47, 7.35], [2.68, 12.05, 8.67], [2.32, 5.04, 4.02], [12.13, 1.99, 3.08], [9.94, 7.75, 0.8], [5.18, 2.01, 1.88], [3.07, 2.69, 1.21], [7.76, 8.96, 10.38], [10.19, 1.94, 0.85], [5.66, 9.97, 10.65], [0.68, 10.03, 7.59], [0.69, 9.27, 12.23], [9.99, 1.9, 11.07], [6.05, 3.94, 2.92], [3.61, 7.49, 10.53], [4.33, 5.9, 8.86], [4.46, 11.56, 4.52], [7.11, 10.2, 7.12], [0.6, 5.48, 7.41], [9.87, 10.11, 10.58], [12.03, 6.94, 9.03], [2.4, 4.5, 8.63], [10.09, 1.56, 4.38], [3.48, 3.22, 5.24], [8.09, 1.1, 7.84], [11.03, 11.41, 2.93], [5.65, 4.23, 5.26], [8.85, 10.85, 3.51], [1.3, 8.31, 1.83], [4.98, 0.27, 11.47], [0.42, 2.04, 0.01], [4.05, 4.14, 12.13], [7.23, 1.81, 5.1], [10.4, 5.24, 9.46], [5.98, 7.68, 1.18], [5.65, 9.88, 0.48], [4.09, 7.22, 6.87], [7.92, 7.3, 12.14], [12.42, 2.17, 8.26], [7.83, 6.38, 7.22], [10.45, 0.72, 7.98], [6.04, 6.5, 5.67], [5.88, 2.42, 12.13], [7.35, 11.1, 1.69], [10.58, 12.32, 10.11], [9.3, 12.28, 1.3], [10.93, 9.82, 0.15], [10.72, 11.33, 6.65], [4.15, 6.46, 0.21], [2.81, 1.2, 11.16], [9.63, 4.74, 7.14], [2.36, 6.21, 1.8], [5.22, 9.66, 5.8], [5.38, 12.21, 2.37], [6.35, 12.04, 8.56], [10.63, 8.88, 8.62], [5.63, 7.95, 3.87], [2.21, 3.47, 10.7]]}}, "density": {"method": "It's an input.", "g_per_cm3": 2.0}, "pressure": {"method": "The static pressure at that density, in r²SCAN+rVV10 by our DFT code.", "known_error": "It was within 1.5 GPa of VASP's in 19 films. It depends on the quench, and isn't a prediction of a deposited film's stress.", "gpa": -3.4}, "thermal_conductivity": {"method": "Calculated by the harmonic theory of Allen and Feldman, in r²SCAN+rVV10 without spin, by our plane-wave PAW DFT code. That relaxed the cell's atoms again at its volume, to 0.003 eV/Å, and found its force constants by perturbation theory, at 500 eV and the k-point (¼, ¼, ¼). They were interpolated to 4×4×4 wavevectors, with the long-ranged forces of the Born charges. A mode's diffusivity sums its couplings to the others by the heat flux, and we gave that sum's delta function a Gaussian's standard deviation of 1.2 meV, which is four spacings of the lower half of the modes. The modes have Bose–Einstein statistics, and the structure is frozen at every temperature. Anharmonicity, the long free paths of sound waves, any electrons' heat and a film's interfaces are left out.", "known_error": "It failed its check, and can read far too low. For 17 films of silicon nitride, silicon and carbon at room temperature, it gave a median 0.7 of the measured value, and 0.4 to 1.0 for eight in ten. It told them apart no better than one constant does. Hydrogenated silicon came out at a third of the measured value, and a bulk diamond-like carbon at under a tenth. Three carbon films read 0.8 to 1.5 at room temperature, and 0.4 to 0.9 at 100 K.", "cautions": ["Some of these results are doubtful; see the notes after them."], "at_300_k_w_per_m_k": 0.563, "along_x_y_and_z_at_300_k_w_per_m_k": [0.615, 0.557, 0.516], "by_temperature_w_per_m_k": {"100 K": 0.327, "150 K": 0.435, "200 K": 0.498, "250 K": 0.538, "300 K": 0.563, "400 K": 0.592, "500 K": 0.608, "600 K": 0.617}, "notes_on_the_results": {"cautions": ["In this cell, halving or doubling the Gaussian changes the value at 100 K by 12%."]}}, "dielectric_response": {"method": "Perturbation theory in r²SCAN+rVV10 by our DFT code, on a shifted 2×2×2 mesh, with the ions' part from the harmonic modes at Γ. One soft mode can dominate that part in a cell.", "known_error": "These weren't checked against measurements, and defect levels in a quenched cell's gap can inflate them. In 16 cells the electronic constant was a median 7% above that of a method in VASP, and the static one 11%.", "electronic_dielectric_constant": 10.2, "static_dielectric_constant": 12.3, "mean_born_charges_e": {"H": -0.46, "N": -3.03, "Si": 0.91}}, "run_times": ["r²SCAN+rVV10 relaxation, perturbation theory with a field and Allen–Feldman sums in our DFT code (114 atoms): 2,000 s on 16 vCPUs (AMD EPYC)."]}